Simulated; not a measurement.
{"formula": "CdZn3S4", "space_group": "P-43m", "property": "point defect", "of": {"defect": "interstitial H"}, "method": {"name": "r²SCAN supercell at one k-point, searched from several starting structures in PBEsol, corrected for its size, and set against HSE06's band edges", "program": "VASP 6.6.1, with our DFT code for the band edges and the permittivity, and pydefect 0.10.1 for the correction", "known_error": "Hydrogen's levels were 0.07 eV from measured ones on average in eight semiconductors; formation energies were 0.5 eV off for Schottky and Frenkel pairs, nearly all in halides, and a like calculation of neutral oxygen vacancies was 0.8 eV off."}, "notes": ["Charges from +1 to −1 were calculated, in a supercell of 48 atoms whose images lie 9.5 Å apart. There, at one mean-value k-point, away from Γ, VASP relaxed ten defect structures with PBEsol, and then, with r²SCAN, the best at each charge that the defect held. A relaxation stops, often at its first step in the second functional, once it is predicted to gain under 4 meV more in the first or 8 meV in the second, and that gain is counted. One that runs out of steps may have up to 50 meV left. The size correction (after Kumagai and Oba) uses a static permittivity of 8.8.", "H₂ is taken as no richer than at 1000 K and 1 bar, and all else is at 0 K. Steam and hydrogen's other gaseous compounds are counted only as solids at 0 K, so in a crystal that hydrogen reduces easily the true formation energy is higher.", "Only its likeliest places were calculated, so a lower one may have been missed. Only the nearest neighbours are listed, so longer bonds may be left out. HSE06 often makes so wide a gap too narrow, by a few tenths of an eV or, in the widest, by over 2 eV, so levels may lie further from one edge or both than is given, and one just inside the true gap may be missed. The edges' error also passes into the formation energies of charged states, and of those with a shallow or localised carrier.", "The remaining notes are on the crystal's structure and ground state.", "The gap in r²SCAN is typically 20 to 30% too narrow, by our tests."], "values": {"host_band_gap_eV": 2.94, "stable_charges": [1, -1], "transition_levels": [{"charges": "+1/-1", "above_valence_band_eV": 2.15, "below_conduction_band_eV": 0.79}], "formation_energy_with_fermi_level_at_valence_band_top_eV": {"+1": 0.24, "-1": 4.54}, "formation_energy_with_fermi_level_in_mid_gap_eV": 1.71, "growth_for_these_energies": {"favours_the_defect": "most", "chemical_potentials_from_elements_at_0_K_eV": {"H": -0.71}, "in_equilibrium_with": ["H₂ gas at 1000 K and 1 bar"]}}, "structure": {"cell": {"a": 5.511}, "sites": [["Cd", "1a", 0, 0, 0], ["Zn", "3c", 0, 0.5, 0.5], ["S", "4e", 0.2625, 0.2625, 0.2625]], "relaxed_in": "r²SCAN", "starting_structure": "a calculated one from the Materials Project"}, "ground_state": {"method": "r²SCAN", "program": "our DFT code", "energy_above_hull_meV_per_atom": 18, "magnetic_order": "none"}, "notes_on_the_results": {"notes": ["Aligned by the mean electrostatic potential, HSE06's valence-band top lies 0.44 eV below r²SCAN's, and its conduction-band bottom 0.20 eV above r²SCAN's, whose gap is 2.30 eV with the supercell's settings. Unless it is said below, a deep level stays put while those edges move, so its depth changes by that edge's shift.", "The level (+1/−1) takes more than one electron at once (negative U), and there the charge 0 lies 0.32 eV higher with its electron self-trapped (and its self-interaction taken out).", "At a charge of +1, it has 1 S at 1.35 Å, and one Zn atom has moved 0.7 Å away from it. At a charge of −1, it has 2 Zn at 1.79 to 1.83 Å and 1 Cd at 2.27 Å.", "The following capture's numbers are only for information, and aren't settled, since one of its two states is never stable. At a charge of 0 the defect can capture a hole from the valence-band top, which frees 2.47 eV. The atoms then move, by 3.9 amu^½ Å in mass-weighted distance, and give 1.27 eV to phonons, so the emission peaks at 1.20 eV. Of that relaxation, 0.13 eV is the correction for the cell's size, mostly for the ions' polarisation beyond it. The motion and its forces are only those within the cell. By the forces that set off that motion, the phonons' mean energy is 142 meV, and so the Huang–Rhys factor is 8.9. That makes the band 1.00 eV wide at half its height in the cold, and 1.01 eV at 300 K. The two states' parabolas cross 0.28 eV up, which is the classical barrier to capture without light. Any error in HSE06's gap passes into these energies. This capture is at the level (+1/0), 2.47 eV above the valence-band top and 0.47 eV below the conduction-band bottom. That isn't among the levels above, since the state at a charge of 0 misses being stable by 0.32 eV where it comes nearest. In that state the electron traps itself. 35% of its orbital is on one S, with 23% on one Zn and 14% on one H nearby. The S's bond to H, of 1.35 Å, lengthens by 0.32 Å, its 2 bonds to Zn, of 2.40 Å, shorten by 0.09 Å, and its bond to Cd, of 2.58 Å, shortens by 0.08 Å. The S moves 0.28 Å relative to those neighbours.", "With the Fermi level at the valence-band top, the formation energy is 2.72 eV at a charge of 0. By these runs that charge is never stable."]}, "run_times": {"this_property": ["Our DFT code, r²SCAN single point (8 atoms, 54 k-points): 9 s on 4 vCPUs (Intel Xeon).", "Our DFT code, HSE06 single point with band energies (8 atoms, 54 k-points, bands at 1 k-point): 18 s on 16 vCPUs (AMD EPYC).", "Our DFT code, r²SCAN single point with band energies (8 atoms, 108 k-points, bands at 4 k-points): 9 s on 4 vCPUs (AMD EPYC).", "Our DFT code, r²SCAN DFPT Γ-point phonons, permittivity and Born charges with their ground state (8 atoms, 5×5×5 k-mesh, further k-points of its own for the field's response): 16 s on 16 vCPUs (AMD EPYC).", "pydefect, finite-size charge corrections, 14 runs: 2 to 4 s each on 4 vCPUs, summing to 33 s.", "Its runs, timed or not, include those on the perfect crystal, and any on an element, but not those behind its hull of competing phases."]}}